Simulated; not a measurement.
{"formula": "CsSH", "space_group": "I4/m", "property": "lattice thermal conductivity", "of": {"temperature_K": 300}, "method": {"name": "the phonons' Boltzmann equation with three-phonon, four-phonon and isotope scattering, and wave-like tunnelling between branches, on forces from r²SCAN+rVV10", "program": "Our DFT code, phono3py 4.13 and FourPhonon 1.3, with our own scripts for the force constants", "known_error": "In our tests near 300 K, some in PBEsol, crystals that were too anharmonic for this method or had imaginary modes came out at 0.3 to 4 times the measured value."}, "notes": ["The crystal is taken as perfectly ordered, and any mixing of its elements on one kind of site, as in a solid solution, would usually lower the conductivity, and greatly if their masses differ widely.", "An element's sites are numbered in the order in which the structure lists them.", "Wavevectors q are in the reciprocal axes of the conventional cell.", "The remaining notes are on the crystal's structure and ground state.", "The gap in r²SCAN+rVV10 is typically 20 to 30% too narrow, by our tests."], "caution": "Some of these results are doubtful; see the notes after them.", "values": {"conductivity_W_per_m_K": null}, "structure": {"cell": {"a": 8.164, "c": 9.072}, "sites": [["Cs", "4d", 0, 0.5, 0.25], ["Cs", "4e", 0, 0, 0.2317], ["H", "8h", 0.2592, 0.418, 0], ["S", "8h", 0.2519, 0.7415, 0]], "relaxed_in": "r²SCAN+rVV10", "starting_structure": "a calculated one from the Materials Project"}, "ground_state": {"method": "r²SCAN+rVV10", "program": "our DFT code", "energy_above_hull_meV_per_atom": 0, "magnetic_order": "none"}, "notes_on_the_results": {"notes": ["The conductivity isn't settled, since in displacements as large as thermal motion's at 300 K the cubic forces are 31.7% of the harmonic ones, and we trust force constants of the lattice at rest only up to 30%. The fitted force constants give no imaginary phonon.", "The calculation gives its phonons a mean width of 21.0% of their frequencies, counting none as over 100%, which is too wide for the method, whose limit is 8%. That width may be the method's error, since the crystal has stiff bonds, with phonons up to 2508 cm⁻¹, and where such bonds swing, as in a molecular ion, this method can overstate four-phonon scattering. Without four-phonon scattering, whose calculated rates are unsure once they are so high, the mean width would be 4.7%. The solution itself came to 1.30 W/(m K), as a mean over directions. That and the figures below may be far off, and count as no values. In our tests, crystals that were too anharmonic mostly came out at 0.4 to 0.9 times their measured conductivities, but CuI at 4 times. The force constants were fitted to the forces in 118 randomly displaced supercells, with Born charges found by perturbation theory in our DFT code with r²SCAN.", "By direction, the solution came to 1.48 W/(m K) in the plane of a and b, and 0.92 along c.", "The heat capacity is 1.30 MJ/(m³ K). In displacements as large as classical thermal motion's, the cubic forces are 32% of the harmonic ones. The strongest bonds set that figure, which says little of a loosely held atom. Over all the modes, most of which carry little heat, the phonons' widths are on average 21.0% of their frequencies, and would be 4.7% without four-phonon scattering. Four-phonon collisions make 23% of the scattering of those that carry the heat.", "Half of the heat is carried by phonons below 27 cm⁻¹, and nine tenths below 61, in a spectrum that reaches 2508 and whose widest gap runs from 579 to 2490. Half is carried by free paths of over 19 nm, in modes that hold 0.57% of the heat capacity. Half is carried by phonons that are faster than 1.8 km/s, and half by those that live longer than 9.7 ps. These medians follow whichever modes still carry the heat, so more scattering can raise them.", "By frequency, 38% of the heat is carried below 20 cm⁻¹, and from there, in steps of 10 cm⁻¹, the shares are 18, 20, 9, 5, 4 and 1%, with 5% above 80. By branch, counted from the lowest at each wavevector, the first 6 carry 15, 32, 33, 2, 3 and 3%, and the other 30 together 13%.", "These are the 8 modes with the largest shares of the heat on this mesh of 686 wavevectors, each with its number of equivalent wavevectors, its frequency, speed and lifetime, and their joint share: branch 3 at q = (1/7, 0, 0), ×4, 18 cm⁻¹, 3.0 km/s, 55 ps, 9.9%; branch 2 at q = (1/7, 0, 1/7), ×8, 14 cm⁻¹, 1.8 km/s, 91 ps, 9.3%; branch 3 at q = (0, 0, 1/7), ×2, 17 cm⁻¹, 3.1 km/s, 76 ps, 6.5%; branch 2 at q = (1/7, 1/7, 0), ×4, 16 cm⁻¹, 1.8 km/s, 62 ps, 3.4%; branch 3 at q = (1/7, 0, 1/7), ×8, 24 cm⁻¹, 2.9 km/s, 8.6 ps, 2.4%; branch 3 at q = (2/7, 0, 0), ×4, 35 cm⁻¹, 2.7 km/s, 21 ps, 2.1%; branch 3 at q = (0, 0, 2/7), ×2, 33 cm⁻¹, 3.0 km/s, 34 ps, 2.0%; branch 2 at q = (2/7, 0, 2/7), ×8, 27 cm⁻¹, 1.5 km/s, 34 ps, 1.9%. The modes nearest Γ also stand for the longer waves that the mesh misses, so their shares, and those of the lowest frequencies, depend on the mesh. The four-phonon rates are sampled at random, so the lifetime and share of a mode that is scattered mostly that way can be far off.", "It would be 21% higher without four-phonon scattering, the same with one isotope of each element, and the same by relaxation times, which treat every collision as resisting the flow. Tunnelling between modes gives 40% of it, or 0.52 W/(m K), which is left out of the shares of the heat above. Our own correction for the longest sound waves, which phono3py's mesh samples poorly, gives 10% of the conductivity. In grains of 100 nm, whose walls scatter every phonon, it is 1.06 W/(m K), or 82% as much. That includes 0.52 W/(m K) of tunnelling, which was calculated again with the walls' scattering added to the modes' widths. Of the heat in those grains, tunnelling aside, half is carried below 35 cm⁻¹ and nine tenths below 67, and the lowest three branches carry 71%. With tunnelling, the conductivity within such a grain is 1.27 W/(m K) along a, 1.27 along b and 0.65 along c. Tunnelling isn't calculated again for the mean values without four-phonon scattering and with one isotope of each element, but is held at 0.52 W/(m K).", "By the fitted force constants, the lowest optical mode at Γ is 41 cm⁻¹, moving the atoms mostly perpendicular to c, with 100% of its kinetic energy on Cs (51% on Cs2 and 49% on Cs1); and the lowest mode of the waves that double the cell, at q = (1/2, 0, 1/2), is 36 cm⁻¹, moving the atoms mostly perpendicular to c, with 94% of its kinetic energy on Cs (49% on Cs1 and 45% on Cs2). Under 40 cm⁻¹ the fit can be off by tens of cm⁻¹, and can hide a weak instability. A mode can be low because its atoms are heavy, so these shares needn't show which atom is held most loosely.", "At 300 K its phonons are strongly damped. Heat then also shifts their frequencies, which is left out, and can change the value by a third or more. The widths and the four-phonon share may be too high, and the conductivity too low, since the crystal has stiff bonds, with phonons up to 2508 cm⁻¹, and where such bonds swing, as in a molecular ion, this method can overstate four-phonon scattering. Hydrogen's zero-point motion is large, and its effect on the force constants is left out. In our test, r²SCAN gave LiH 1.5 times its measured conductivity, and NaH 3 times a pressed pellet's.", "A separate calculation of its harmonic spectrum, by frozen waves, found no imaginary mode at its own wavevectors.", "The remaining notes are on the crystal's structure and ground state.", "Only estimates put some other structures of this formula higher, so one may still be lower. They rest partly on a stored DFT result in VASP's r²SCAN, shifted by a fit to the scale of our DFT code's r²SCAN+rVV10, and partly on a structure that a learned potential relaxed, and DFT didn't."]}, "run_times": {"this_property": ["Drawing of randomly displaced supercells: 1 s on 4 vCPUs (Intel Xeon).", "Our DFT code, r²SCAN+rVV10 single point, 122 runs: from 5 s (48 atoms, 4 k-points) to 19 s (60 atoms, 16 k-points) on 16 vCPUs, summing to 21 min.", "Our DFT code, r²SCAN DFPT permittivity and Born charges with their ground state (12 atoms, 3×3×3 k-mesh, further k-points of its own for the field's response): 9 s on 16 vCPUs (AMD EPYC).", "phono3py and FourPhonon, phonon Boltzmann transport with three-phonon scattering and randomly sampled four-phonon processes, after a fit of force constants to given forces (12 atoms, 686 three-phonon q-points): 2.8 min on 16 vCPUs (AMD EPYC).", "Together these used 6.3 vCPU-hours."]}}